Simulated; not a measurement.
{"guest": "Ta", "face": "Pt(111)", "about": "Ta in place of Pt, from the face inwards. That bears on whether it gathers at the face of a growing film of Pt, or is buried in it.", "method": "Plane-wave PAW DFT in VASP 6.6.1, with its usual datasets at 450 eV. rev-vdW-DF2 made the structures, from the proposals of the learned potential PET-MAD. RPBE, BEEF-vdW and r²SCAN+rVV10 are single points on those, with all lengths scaled to each one's own lattice. The face is an ideal one, in a small cell with no other defect, and energies are electronic unless they say otherwise. The slab is Pt42, 11.4 Å thick with its lowest 14 atoms held, in a cell of 0.47 nm² by 24.9 Å. Its k-mesh is 3×3 for structures and 5×5 for energies, which are extrapolated from a Gaussian smearing of 0.2 eV, and have a dipole correction. The slab's runs have no spin, and each state was tested for a magnet from one start in rev-vdW-DF2. Against rev-vdW-DF2's, lengths are +1.0% in RPBE, +1.1% in BEEF-vdW, -0.4% in r²SCAN+rVV10. The guest is counted from solid Ta, and the atom that it replaces from solid Pt.", "search": "One Pt atom was replaced in each of 3 of its planes. At each site, PET-MAD relaxed 32 starts up to 1.5 Å off the site, and DFT the lowest one or two that stayed within 2.4 Å of it and left the other atoms on theirs. Any structure in which whole planes of the film had slid was set aside, even if lower, since these values are for the unfaulted film. The guest may be lower between the atoms, on top of the face, or where a neighbour has filled the site, none of which is sought here, and nor is any barrier.", "known_errors": ["Our check against measurements, mostly quoted ones, had only lone atoms in pure metals, with no halogen and only two on a lattice site. It added the interstitials' zero-point energies. For the deepest H's energy against the enthalpy of solution in the bulk, in 14 cases (H), rev-vdW-DF2 was off by a mean 0.11 eV (24% of their mean size), and by 21% in the changes between them, which met our mark. The first figure is 42% in RPBE, 52% in BEEF-vdW and 23% in r²SCAN+rVV10. For the face's state against the deepest, beside the enthalpy of segregation, in 15 cases (C, S, Si and H), rev-vdW-DF2 was off by a mean 0.29 eV (23% of their mean size), and by 56% in the changes between them, which missed our mark. The first figure is 25% in RPBE, 25% in BEEF-vdW and 30% in r²SCAN+rVV10. Those on a lattice site were off by 0.70 eV (50%) and 0.75 eV (79%), against measurements that we had marked beforehand as weak.", "In random samples, the differences between a case's states and tops moved by a mean 0.01 eV (1% of their mean size) and at most 0.10 eV, in 174 cases, with two more k-points each way in rev-vdW-DF2. Lone atoms' formation energies then moved by a mean 0.01 eV (1% of their mean size) and at most 0.14 eV, in 171 cases. The Bader charges' grid wasn't tested.", "Our DFT code, a second code with its own datasets, differed on the energies between states and tops by a mean 0.02 eV (1% of their mean size) and at most 0.14 eV, in 122 cases, and in r²SCAN+rVV10 by a mean 0.02 eV (1% of their mean size) and at most 0.15 eV, in 122 cases. It didn't repeat the formation energies.", "On lattice sites, a larger slab moved those differences in rev-vdW-DF2 by a mean 0.11 eV (13% of their mean size) and at most 0.53 eV, in 18 cases, and the formation energies by a mean 0.09 eV (5% of their mean size) and at most 0.59 eV, in 20 cases.", "Between the atoms, a larger slab moved those differences in rev-vdW-DF2 by a mean 0.08 eV (4% of their mean size) and at most 0.37 eV, in 9 cases, and the formation energies by a mean 0.05 eV (4% of their mean size) and at most 0.20 eV, in 9 cases.", "With three times the starts, on the same potential, 1 of 119 states and 1 of 15 tops were new or over 0.05 eV lower."], "sites": [{"site_under_the_outermost_atoms_Å": 0.0, "the_guest_lies": "in the site", "formation_energy_eV": {"rev-vdW-DF2": -2.62, "RPBE": -2.49, "BEEF-vdW": -2.43, "r²SCAN+rVV10": -2.78, "range": "0.35 eV, 14% of their mean size", "signs": "agree"}, "energy_over_that_at_4.6_Å_eV": {"rev-vdW-DF2": 1.01, "RPBE": 1.08, "BEEF-vdW": 1.09, "r²SCAN+rVV10": 1.07, "range": "0.08 eV, 8% of their mean size", "signs": "agree"}, "in_rev-vdW-DF2": {"move_off_the_site_Å": 0.13, "height_over_the_clean_face's_outermost_atoms_Å": -0.13, "nearest_neighbours_Å": {"Pt": [2.66, 2.66, 2.66, 2.76, 2.76, 2.76, 2.77, 2.77, 2.77]}, "bader_charge_e": 1.64, "largest_move_of_a_film_atom_Å": 0.08, "it_and_its_neighbours_Å": "Ta 0.00 0.00 -0.13; Pt 0.52 -1.52 -2.25; Pt 1.06 1.21 -2.24; Pt -1.58 0.31 -2.25; Pt -2.62 -0.87 0.04; Pt 0.56 2.70 0.04; Pt 2.06 -1.83 0.04; Pt -2.05 1.85 0.03; Pt -0.58 -2.70 0.03; Pt 2.63 0.85 0.03"}}, {"site_under_the_outermost_atoms_Å": 2.3, "the_guest_lies": "in the site", "formation_energy_eV": {"rev-vdW-DF2": -3.93, "RPBE": -3.86, "BEEF-vdW": -3.79, "r²SCAN+rVV10": -4.16, "range": "0.37 eV, 9% of their mean size", "signs": "agree"}, "energy_over_that_at_4.6_Å_eV": {"rev-vdW-DF2": -0.31, "RPBE": -0.29, "BEEF-vdW": -0.27, "r²SCAN+rVV10": -0.32, "range": "0.05 eV, 17% of their mean size", "signs": "agree"}, "in_rev-vdW-DF2": {"move_off_the_site_Å": 0.12, "height_over_the_clean_face's_outermost_atoms_Å": -2.18, "nearest_neighbours_Å": {"Pt": [2.72, 2.72, 2.72, 2.76, 2.76, 2.76, 2.78, 2.78, 2.78, 2.83, 2.83, 2.83]}, "bader_charge_e": 1.76, "largest_move_of_a_film_atom_Å": 0.06, "it_and_its_neighbours_Å": "Ta 0.00 0.00 -2.18; Pt -1.05 -1.20 0.02; Pt -0.52 1.51 0.02; Pt 1.57 -0.31 0.02; Pt 2.06 -1.83 -2.31; Pt -2.61 -0.87 -2.31; Pt 0.55 2.70 -2.31; Pt -0.57 -2.71 -2.30; Pt -2.06 1.85 -2.30; Pt 2.64 0.86 -2.30; Pt 1.05 1.19 -4.53; Pt -1.55 0.31 -4.53; Pt 0.51 -1.50 -4.53"}}, {"site_under_the_outermost_atoms_Å": 4.6, "the_guest_lies": "in the site", "formation_energy_eV": {"rev-vdW-DF2": -3.63, "RPBE": -3.57, "BEEF-vdW": -3.52, "r²SCAN+rVV10": -3.85, "range": "0.33 eV, 9% of their mean size", "signs": "agree"}, "in_rev-vdW-DF2": {"move_off_the_site_Å": 0.03, "height_over_the_clean_face's_outermost_atoms_Å": -4.54, "nearest_neighbours_Å": {"Pt": [2.73, 2.73, 2.73, 2.77, 2.77, 2.77, 2.77, 2.77, 2.77, 2.77, 2.77, 2.77]}, "bader_charge_e": 1.72, "largest_move_of_a_film_atom_Å": 0.04, "it_and_its_neighbours_Å": "Ta 0.00 0.00 -4.54; Pt -0.52 1.52 -2.33; Pt 1.58 -0.31 -2.33; Pt -1.06 -1.21 -2.33; Pt -2.07 1.83 -4.57; Pt -0.55 -2.71 -4.57; Pt 2.62 0.88 -4.57; Pt -2.62 -0.88 -4.58; Pt 0.55 2.71 -4.58; Pt 2.08 -1.83 -4.58; Pt 0.51 -1.50 -6.82; Pt 1.04 1.20 -6.82; Pt -1.56 0.31 -6.82"}}], "run_times": ["a search with the learned potential PET-MAD, 4 runs (42 atoms): 36 to 43 s each on 16 vCPUs (AMD EPYC).", "rev-vdW-DF2 single point on a slab in our DFT code, 4 runs (42 atoms): 40 to 57 s each on 16 vCPUs (AMD EPYC, Intel Xeon).", "r²SCAN+rVV10 single point on a slab in our DFT code, 4 runs (42 atoms): 131 to 186 s each on 16 vCPUs (AMD EPYC, Intel Xeon)."]}